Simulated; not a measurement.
{"formula": "LaCuSnS3", "space_group": "P2_1/m", "property": "orbital make-up of the electronic states", "method": {"name": "r²SCAN, with Löwdin's projections of the states", "program": "our DFT code", "known_error": "In our tests on 61 crystals, our DFT code and VASP agreed within 0.05 eV on a centre and 1 point on a share nine times in ten, but another choice of orbitals often changes a share by 10 to 60% of itself, and typically moves a centre by 0.1 eV, or by 0.3 for an early metal's d and 0.7 for a metal's p."}, "notes": ["Our DFT code projects the states on free atoms' orbitals, made orthogonal by Löwdin's method, and our own script averages over energy, so counts and shares are approximate.", "A shell's centre is the mean energy of the middle 80% of its filled states, over all its element's atoms, and its marks are the means around their 10% and 90% points. Its count includes its share of the bonds, so a formally empty shell has one too.", "Energies are from the valence-band top, and states are counted down to −12 eV, or −17 for La 5d, Sn 5s, Sn 5p and S 3p. A shell may have gaps between its marks, so its centre is a mean and needn't be a level. Weight in a distant band can pull a mark far out, and the centre too.", "The shares of the highest filled and the lowest empty state are means over any states that are degenerate with them. Those within 0.3 eV can differ, since a flatter band nearby can outweigh that state.", "The rest of the states lies in shells that aren't named, such as most elements' outer s, or in no orbital, as between the atoms. Most metals' empty p shells aren't projected on, so their neighbours' counts and shares take in part of that weight.", "The d shell of La is wide enough to take in part of the neighbours' states, so its weight in the filled states can be too high.", "The f shell of La is empty in the free atom, so its count is mixed in from other states, and its weight in the filled states depends much on the projection.", "r²SCAN puts the empty f levels of La too low, so their share of the lowest empty states can be too high.", "These states are calculated without spin–orbit coupling, which would split Sn 5p.", "The remaining notes are on the crystal's structure and ground state.", "r²SCAN puts Cu's and Ag's filled d levels too high, so such a compound's gap is typically 0.6 to 1.1 eV too narrow, and can close."], "caution": "The crystal's structure or ground state is in some doubt; see the notes after the results.", "structure": {"cell": {"a": 8.456, "b": 4.013, "c": 8.583, "beta": 99.42}, "sites": [["La", "2e", 0.1612, 0.25, 0.1914], ["Cu", "2e", 0.5839, 0.25, 0.5761], ["Sn", "2e", 0.6672, 0.25, 0.2013], ["S", "2e", 0.0912, 0.25, 0.8424], ["S", "2e", 0.3029, 0.25, 0.5063], ["S", "2e", 0.608, 0.25, 0.8624]], "relaxed_in": "r²SCAN", "starting_structure": "a calculated one from the Open Quantum Materials Database"}, "values": {"filled_shells": {"La 5d": {"electrons_per_atom": 1.8, "centre_eV": null, "lower_mark_eV": null, "upper_mark_eV": -1.4}, "La 4f": {"electrons_per_atom": 0.2, "centre_eV": -2.15, "lower_mark_eV": -4.1, "upper_mark_eV": -0.6}, "Cu 3d": {"electrons_per_atom": 9.7, "centre_eV": -2.11, "lower_mark_eV": -3.8, "upper_mark_eV": -0.8}, "Sn 5s": {"electrons_per_atom": 1.9, "centre_eV": -6.0, "lower_mark_eV": -8.4, "upper_mark_eV": -1.6}, "Sn 5p": {"electrons_per_atom": 1.5, "centre_eV": null, "lower_mark_eV": null, "upper_mark_eV": -2.0}, "S 3p": {"electrons_per_atom": 4.7, "centre_eV": -3.28, "lower_mark_eV": -5.3, "upper_mark_eV": -1.2}}, "shares_within_0.3_eV_of_the_valence_band_top_percent": {"Cu 3d": 45, "S 3p": 44, "La 5d": 4, "La 4f": 2, "Sn 5p": 1, "Sn 5s": 1, "the rest": 3}, "shares_within_0.3_eV_of_the_conduction_band_bottom_percent": {"La 5d": 69, "S 3p": 10, "Sn 5p": 5, "La 4f": 4, "Cu 3d": 2, "the rest": 10}, "shares_of_the_highest_filled_state_percent": {"Cu 3d": 49, "S 3p": 46, "La 5d": 2, "Sn 5p": 1, "La 4f": 1, "the rest": 1}, "shares_of_the_lowest_empty_state_percent": {"La 5d": 71, "S 3p": 10, "Sn 5p": 5, "Cu 3d": 2, "La 4f": 1, "the rest": 11}}, "ground_state": {"method": "r²SCAN", "program": "our DFT code", "energy_above_hull_meV_per_atom": 130, "magnetic_order": "none"}, "notes_on_the_results": {"notes": ["Part of La 5d lies far down, among the s bands, which pull its lower mark down to −12.5 eV, and can pull its centre too, which comes out at −4.24 eV, so neither is given as a value.", "Part of Sn 5p lies far down, among the s bands, which pull its lower mark down to −12.4 eV, and can pull its centre too, which comes out at −4.88 eV, so neither is given as a value.", "The remaining notes are on the crystal's structure and ground state.", "The crystal's relaxation moved far from the starting structure."]}, "run_times": {"this_property": ["Our DFT code, r²SCAN single point with density of states (12 atoms, 112 k-points, 686-point k-mesh for the density of states): 29 s on 16 vCPUs (Intel Xeon)."]}}